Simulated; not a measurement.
{"formula": "InSb3S6", "space_group": "Cmc2_1", "property": "relaxed structure and formation energy", "method": {"name": "r²SCAN+rVV10", "program": "dft", "known_error": "On layered crystals in our tests, it missed measured formation enthalpies by 0.08 eV per atom and volumes by 1.9% on average. Its competing phases and elements may have used one too. Put on one zero, their energies agreed within 0.13 meV per atom in nine of ten, but about one magnetic run in fifty ended in another state."}, "notes": ["A learned potential took the relaxation's first steps, and DFT finished it. No distortion of lower symmetry was looked for, except any that an order of spins or orbitals brings, so the crystal may be unstable against one.", "The values with spin–orbit coupling rest on a further run, with no atom moved. All the others leave it out.", "The hull is built from a list of measured and predicted phases of these elements, in the same method. Most of those were relaxed by a learned potential and then loosely by DFT, which in a few left the potential's cell as it was.", "A label such as Sb1 counts that element's sites, in the structure's order.", "The formation energy is relative to fcc In, rhombohedral Sb and orthorhombic S₈.", "Our list of phases has no other structure of this formula, so none was compared.", "The gap in r²SCAN+rVV10 is typically 20 to 30% too narrow, by our tests."], "values": {"formation_energy_eV_per_atom": -0.331, "energy_above_hull_meV_per_atom": 107, "cohesive_energy_eV_per_atom": 3.28, "band_gap_eV": 1.6, "gap_is_direct": false, "least_direct_gap_eV": 1.63, "density_g_per_cm3": 4.28, "volume_Å3_per_atom": 26.11, "magnetic_order": "none", "formation_energy_with_spin_orbit_eV_per_atom": -0.323, "band_gap_with_spin_orbit_eV": 1.52, "least_direct_gap_with_spin_orbit_eV": 1.58, "dimensions_of_bonding": 2, "is_polar": true, "nearest_neighbours_Å": {"In–S": 2.42, "Sb–S": 2.46}, "neighbours": {"In": "4 S (1 at 2.42, 2 at 2.48 and 1 at 2.52 Å) [InS₄, with angles of 94, 106, 116 and 121°]", "Sb1": "5 S (1 at 2.51, 2 at 2.52 and 2 at 3.15 Å) [SbS₃ trigonal pyramid; 2 more S at 3.35 Å]", "Sb2": "5 S at 2.46 to 3.07 Å [1 more S at 3.45 Å]", "S1": "1 In at 2.52 Å and 2 Sb at 2.70 Å", "S2 and S4": "1 In at 2.42 to 2.48 Å and 3 Sb (1 at 2.51 and 2 at 3.01 to 3.15 Å)", "S3": "2 Sb at 2.46 and 2.52 Å (128° apart)"}, "shortest_distances_of_other_pairs_Å": {"In–Sb": 3.57}, "lowest_mixture_of_other_formulas": [{"formula": "Sb2S3", "space_group": "Pnma", "share_of_atoms": 0.5, "formation_energy_eV_per_atom": -0.319, "structure_is_from": "the Materials Project"}, {"formula": "InSbS3", "space_group": "Pnma", "share_of_atoms": 0.5, "formation_energy_eV_per_atom": -0.557, "structure_is_from": "the Materials Project"}], "energy_above_that_mixture_meV_per_atom": 107}, "structure": {"cell": {"a": 11.23, "b": 13.914, "c": 6.685}, "sites": [["In", "4a", 0, 0.2191, 0], ["Sb", "4a", 0, 0.3862, 0.4744], ["Sb", "8b", 0.1842, 0.1175, 0.3805], ["S", "4a", 0, 0.0547, 0.1574], ["S", "4a", 0, 0.2243, 0.6381], ["S", "8b", 0.1585, 0.4633, 0.6874], ["S", "8b", 0.1765, 0.2737, 0.1922]], "relaxed_in": "r²SCAN+rVV10", "before_relaxation": {"source": "a calculated one from the Alexandria database", "space_group": "Cmc2_1", "cell": {"a": 11.396, "b": 14.363, "c": 6.795}, "sites": [["In", "4a", 0, 0.2196, 0], ["Sb", "4a", 0, 0.385, 0.4851], ["Sb", "8b", 0.1845, 0.1231, 0.3759], ["S", "4a", 0, 0.0601, 0.1599], ["S", "4a", 0, 0.2249, 0.6393], ["S", "8b", 0.158, 0.4604, 0.6945], ["S", "8b", 0.1753, 0.2749, 0.1887]]}}, "notes_on_the_results": {"notes": ["Through its 4 S, In shares edges with 3 Sb, and corners with 5 Sb. Through its 5 S, Sb1 shares edges with 1 In and 2 Sb, and corners with 1 In and 4 Sb (Sb–S–Sb 119 to 128°). Through its 5 S, Sb2 shares edges with 1 In and 2 Sb, and corners with 2 In and 4 Sb (Sb–S–Sb 119 to 140°).", "The strongest bonds, judged by their lengths, form layers, and the shortest contact between those is Sb–S at 3.35 Å.", "No moments survive from a start with parallel spins.", "The band gap is indirect, from a point near k = (0, 0.67, 0) to Γ. The least direct gap lies at a point near k = (0, 0.77, 0). Here k is in the reciprocal axes of the conventional cell."]}, "run_times": {"relaxation_and_ground_state": ["The learned potential PET-MAD, first guess at the structure, which DFT may not use (20 atoms): 10 s on 4 vCPUs (Intel Xeon).", "r²SCAN+rVV10 single point, 2 runs (20 atoms, 16 k-points): 8 s and 31 s (spin-polarised) on 4 vCPUs.", "r²SCAN+rVV10 relaxation, 2 runs (20 atoms): 41 s (16 k-points, 9 steps) and 1.7 min (90 k-points, 5 steps) on 4 vCPUs (Intel Xeon 6975P-C).", "r²SCAN+rVV10 single point with band energies, 3 runs (20 atoms, 16 k-points): from 32 s (bands at 47 k-points) to 50 s (bands at 17 k-points) on 4 vCPUs, summing to 2.0 min.", "r²SCAN+rVV10+SOC single point with band energies (20 atoms, 16 k-points, bands at 13 k-points): 86 s on 4 vCPUs (Intel Xeon 6975P-C).", "Together these used 27 vCPU-minutes."]}}